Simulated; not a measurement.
{"formula": "MgGe2O5", "space_group": "P-1", "property": "point defect", "of": {"defect": "F on O's site", "site": ["O", "2i", 0.1215, 0.9542, 0.2504]}, "method": {"name": "HSE06 supercell at one k-point, with the atoms held where r²SCAN left them after a search in PBEsol, and corrected for its size", "program": "VASP 6.6.1, with our DFT code for the band gap and the permittivities, and pydefect 0.10.1 for the correction"}, "notes": ["Only the nearest neighbours are listed, so longer bonds may be left out.", "The remaining notes are on the crystal's structure and ground state.", "The gap in r²SCAN is typically 20 to 30% too narrow, by our tests."], "caution": "Some of these results are doubtful; see the notes after them.", "structure": {"cell": {"a": 5.081, "b": 5.491, "c": 6.727, "alpha": 105.87, "beta": 97.64, "gamma": 111.55}, "sites": [["Mg", "2i", 0.3628, 0.7321, 0.2604], ["Ge", "1a", 0, 0, 0], ["Ge", "1b", 0, 0, 0.5], ["Ge", "2i", 0.3083, 0.678, 0.7593], ["O", "2i", 0.0087, 0.356, 0.1507], ["O", "2i", 0.1215, 0.9542, 0.2504], ["O", "2i", 0.2847, 0.8559, 0.5776], ["O", "2i", 0.3122, 0.359, 0.6218], ["O", "2i", 0.408, 0.1965, 0.0045]], "relaxed_in": "r²SCAN", "starting_structure": "a guess, made by putting other elements into another crystal's structure, and relaxing or resizing it with learned potentials"}, "values": {"host_band_gap_eV": 4.66, "stable_charges": [1, 0], "further_charges_may_be_stable": true, "transition_levels": [{"charges": "+1/0", "above_valence_band_eV": null, "below_conduction_band_eV": null}]}, "ground_state": {"method": "r²SCAN", "program": "our DFT code", "energy_above_hull_meV_per_atom": 33, "magnetic_order": "none"}, "notes_on_the_results": {"notes": ["Charges from +1 to −1 were calculated, in a supercell of 80 atoms whose images lie 9.6 Å apart. There, at one mean-value k-point, away from Γ, VASP relaxed 13 defect structures with PBEsol, and then, with r²SCAN, the best at each charge that the defect held. A relaxation stops, often at its first step in the second functional, once it is predicted to gain under 4 meV more in the first or 8 meV in the second, and that gain is counted. One that runs out of steps may have up to 50 meV left. The size correction (after Kumagai and Oba) uses a static permittivity of 10.5 to 12.9 by axis. Of three sites it is on the one that is lowest at a charge of +1, by 0.17 and 0.28 eV in PBEsol. Its other charges were started only there, and on another site its levels may differ. Of the five sites that O has, only three were calculated.", "VASP then ran HSE06 on three of the defect's structures and on the perfect cell, with the atoms held. Those are the states that were stable in r²SCAN or might become so, and the hybrid hasn't tested any other charge. The valence-band top is the perfect cell's highest level, moved by r²SCAN's step from its k-point to the true top, and the gap of 4.7 eV is HSE06's by our DFT code.", "As the Fermi level rises through the gap, the defect's charge goes from +1 to 0. (+1/0) isn't settled: at a charge of 0, the study in r²SCAN, with self-interaction taken out, traps its electron, and the hybrid binds it less than that study does, and by under 0.6 eV if at all, on a structure from that study. It isn't known whether the defect can turn negative.", "Counting from the valence-band top, the study from r²SCAN's energies, in the same gap, has (+1/0) at 4.34 eV. That study's energy at a charge of 0 isn't plain r²SCAN's, whose self-interaction tends to spread a carrier. The trapped electron's energy is taken from its orbital, as calculated in the same structure without that carrier. Not all of that study's levels are settled.", "At a charge of +1, it has 2 Ge at 1.97 to 2.04 Å and 1 Mg at 2.06 Å, where O had 2 Ge at 1.84 Å and 1 Mg at 2.03 Å.", "With self-interaction taken out, the study in r²SCAN traps an electron 0.32 eV from the conduction-band bottom, at a charge of 0. Methods can differ by half an eV or more on such a carrier, even on one structure.", "At a charge of −1 the extra electrons spread widely from each of the search's usual starting structures that settled in PBEsol, whose conduction band lies too low. So four distorted starting structures were relaxed again at a k-point where that band lies 0.70 eV higher. The lowest structure that kept those electrons localised was relaxed in r²SCAN at the usual k-point, and kept them there too.", "These further numbers aren't settled. A state at a charge of 0 isn't counted, since a carrier is bound less than in r²SCAN with its self-interaction taken out. If it is counted, then by HSE06's own states, at +1, 0 and −1, (+1/0) lies 0.18 eV inside the conduction band.", "No starting structure put a second electron into the first one's distortion, so a state with two may lie lower than any here, which would deepen its level or add one.", "HSE06 often makes so wide a gap too narrow, by a few tenths of an eV or, in the widest, by over 2 eV, so levels may lie further from one edge or both than is given, and one just inside the true gap may be missed.", "The remaining notes are on the crystal's structure and ground state.", "Learned potentials relaxed some other structures of this formula and put them higher, and DFT didn't calculate them, so one may still be lower."], "on_the_method": {"known_error": "Twenty donors' levels were 0.13 eV from measured ones on average, but the eight deeper than 0.1 eV were 0.3 off and the worst 1.2."}}, "run_times": {"this_property": ["Our DFT code, r²SCAN single point (16 atoms, 60 k-points): 7 s on 4 vCPUs (AMD EPYC).", "Our DFT code, HSE06 single point with band energies (16 atoms, 48 k-points, bands at 1 k-point): 63 s on 16 vCPUs (AMD EPYC).", "Our DFT code, r²SCAN single point with band energies (16 atoms, 120 k-points, bands at 4 k-points): 7 s on 16 vCPUs (AMD EPYC).", "Our DFT code, r²SCAN DFPT Γ-point phonons, permittivity and Born charges with their ground state (16 atoms, 60 k-points, further k-points of its own for the field's response): 37 s on 16 vCPUs (AMD EPYC).", "pydefect, finite-size charge corrections, 19 runs: 2 to 4 s each on 4 vCPUs (AMD EPYC), summing to 46 s.", "Its runs, timed or not, include those on the perfect crystal, and the semilocal search for the defect's structures."]}}